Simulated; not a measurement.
{"formula": "Pb2(IO3)(PO4)", "space_group": "P2_1/c", "property": "Bader charges", "method": {"name": "r²SCAN, with Bader's analysis of the density", "program": "our DFT code", "known_error": "In our tests on over 100 crystals, our DFT code's and VASP's mean charges of an element differed by 0.01 e in the median, and by about 0.3 e at most, in perchlorates, where our DFT code's match a calculation with all the electrons."}, "notes": ["Sites are numbered by element in the order of the structure's list, and are given only where an element's atoms differ by 0.05 e or more.", "A Bader charge is not an oxidation state: in a salt it's usually smaller, and in an alloy it also counts how the atoms share the space.", "Our own script averages the atoms' charges, and gives any maximum of the density on a bond between two like atoms of a non-metal or metalloid to those atoms.", "The values leave out spin–orbit coupling.", "The remaining notes are on the crystal's structure and ground state.", "The gap in r²SCAN is typically 20 to 30% too narrow, by our tests.", "With spin–orbit coupling a gap in r²SCAN is usually too narrow, so it needn't be nearer the real one than the gap without."], "caution": "The crystal's structure or ground state is in some doubt; see the notes after the results.", "values": {"mean_charges_e": {"Pb": 1.53, "P": 3.85, "I": 2.67, "O": -1.37}, "charges_of_unlike_sites_e": {"O1": -1.51, "O2": -1.53, "O3": -1.17, "O4": -1.16, "O5": -1.53, "O6": -1.52, "O7": -1.16}, "mean_basin_volumes_Å3": {"Pb": 21.7, "P": 2.8, "I": 15.3, "O": 14.9}}, "structure": {"cell": {"a": 7.348, "b": 6.86, "c": 13.782, "beta": 107.08}, "sites": [["Pb", "4e", 0.1201, 0.1611, 0.2088], ["Pb", "4e", 0.2684, 0.6334, 0.0479], ["P", "4e", 0.2142, 0.1558, 0.9963], ["I", "4e", 0.3686, 0.6281, 0.32], ["O", "4e", 0.0755, 0.1978, 0.5248], ["O", "4e", 0.1368, 0.0846, 0.8863], ["O", "4e", 0.1793, 0.5485, 0.2058], ["O", "4e", 0.2217, 0.6731, 0.8463], ["O", "4e", 0.2418, 0.513, 0.5736], ["O", "4e", 0.4075, 0.2406, 0.5126], ["O", "4e", 0.4928, 0.2604, 0.2486]], "relaxed_in": "r²SCAN", "starting_structure": "a measured one from the Crystallography Open Database"}, "ground_state": {"method": "r²SCAN", "program": "our DFT code", "energy_above_hull_meV_per_atom": 0, "magnetic_order": "none"}, "notes_on_the_results": {"notes": ["The remaining notes are on the crystal's structure and ground state.", "The ground state's band edges weren't searched for again with spin–orbit coupling, so its gap with that may be too wide."]}, "run_times": {"this_property": ["Our DFT code, r²SCAN single point with Bader charges (44 atoms, 60 k-points): 34 s on 16 vCPUs (AMD EPYC)."]}}